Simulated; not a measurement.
{"formula": "La3Au2Sb3", "space_group": "P6_3/mmc", "property": "electric field gradients and quadrupole couplings", "method": {"name": "r²SCAN+rVV10", "program": "dft", "known_error": "In our tests on 74 crystals, 83 quadrupole couplings of various elements lay typically 10% from the measured ones, and within 25% four times in five, though small ones can be far off."}, "notes": ["The gradients are for atoms at rest. Vzz is the tensor's principal value of largest size. A coupling is the size of eQVzz/h, for the isotope's tabulated quadrupole moment Q (Stone, IAEA, INDC(NDS)-0833, 2021). A site's number counts its element's sites in the structure's order. The gradients are calculated with harder PAW data than usual, which can change the gradients at elements other than Au by about a tenth.", "Spin–orbit coupling is left out, which can move the gradients at and beside Au and Sb. In our tests it moved some heavy elements' by next to nothing, and Bi's in Bi₂Se₃ by over half."], "caution": "The crystal's structure or ground state is in some doubt; see the notes after the results.", "structure": {"cell": {"a": 4.648, "c": 24.488}, "sites": [["La", "2c", "1/3", "2/3", 0.25], ["La", "4f", "1/3", "2/3", 0.076], ["Au", "4e", 0, 0, 0.1875], ["Sb", "2a", 0, 0, 0], ["Sb", "4f", "1/3", "2/3", 0.6537]], "relaxed_in": "r²SCAN+rVV10", "starting_structure": "a calculated one, made by putting other elements into a structure from the Materials Project or the Crystallography Open Database and relaxing it with the learned potential PET-OMat"}, "values": {"sites": {"La1": {"Vzz_1e21_V_per_m2": 6.77, "asymmetry": 0.0, "isotope": "139La", "quadrupole_coupling_size_MHz": 33.7, "highest_NQR_line_MHz": 7.22}, "La2": {"Vzz_1e21_V_per_m2": 0.84, "asymmetry": 0.0, "isotope": "139La", "quadrupole_coupling_size_MHz": 4.2, "highest_NQR_line_MHz": 0.899}, "Sb1": {"Vzz_1e21_V_per_m2": -1.01, "asymmetry": 0.0, "isotope": "121Sb", "quadrupole_coupling_size_MHz": 13.2, "highest_NQR_line_MHz": 3.96}, "Sb2": {"Vzz_1e21_V_per_m2": -12.6, "asymmetry": 0.0, "isotope": "121Sb", "quadrupole_coupling_size_MHz": 165, "highest_NQR_line_MHz": 49.6}}}, "ground_state": {"method": "r²SCAN+rVV10", "program": "dft", "energy_above_hull_meV_per_atom": 0, "magnetic_order": "none"}, "notes_on_the_results": {"notes": ["By Löwdin's projections, Au's d orbitals hold 9.61 electrons, and dxy + dx²−y² − (dxz + dyz)/2 − dz² is −0.06, with z along the axis of Vzz. These counts move charge from anions to cations, so they compare only between sites with like neighbours, and to about 0.03 electron. A positive imbalance makes Vzz more positive, but uneven p orbitals, which aren't counted, often outweigh it.", "The remaining notes are on the crystal's structure and ground state.", "The ground state's bands, in r²SCAN+rVV10, touch or overlap only slightly, and that functional can close a real gap."]}, "run_times": {"this_property": ["r²SCAN+rVV10 single point with electric field gradients (16 atoms, 128 k-points, 800 eV cutoff): 2.4 min on 4 vCPUs (AMD EPYC).", "r²SCAN+rVV10 single point (16 atoms, 128 k-points): 43 s on 4 vCPUs (AMD EPYC).", "Together these used 13 vCPU-minutes."]}}